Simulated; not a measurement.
{"material": "Hf0.5Zr0.5O2 with Y on 6.25% of the cation sites and compensating vacancies on 1.56% of the O sites, stress-free", "series": ["Hf0.5Zr0.5O2 with 2 X on cation sites and 1 anion vacancy, in a cell of 32 formula units, stress-free: the element X changes", "Fluorite oxides with 2 Y on cation sites and 1 anion vacancy, in a cell of 32 formula units, stress-free: the host changes", "Hf0.5Zr0.5O2 with 2n Y on cation sites and n anion vacancies, in a cell of 32 formula units, stress-free: the number n changes"], "method": "Plane-wave PAW DFT in our DFT code, with static nuclei, in a neutral periodic cell of 32 formula units, Hf15Zr15Y2O63. Structures were searched with the learned potential PET-MAD, which also proposed the steps, and relaxed on r²SCAN+rVV10's forces at the k-point (¼, ¼, ¼). Values in r²SCAN, PBEsol and LDA are each relaxed again in that functional, on its own lattice, and HSE06's are single points on the r²SCAN+rVV10 structures. Energies, gaps and charges are taken on four k-points that include Γ, after a search for lower electronic states, which also tries spin in the main method, and in the others if the gap is narrow. A gap is between the last filled and the first empty level there, a defect's included. The smooth cutoff is centred at 570 eV, or 510 eV in HSE06. The cell's edges are free and its angles held. The polar phase's long axis is a, its polar and spacer layers alternate along b, and its polar axis is c. Space groups are those of the pure oxides. The starting state was tested for a plateau by relaxing its atoms further, towards 0.001 eV/Å, and then its cell if they moved, and any fall of over 0.5 meV per formula unit was kept. The reversed states and any minimum on a route weren't tested so. The cations are in one fixed quasi-random arrangement. Coordinations are Hoppe's effective ones, with their weighted bond lengths. The dopants' and vacancies' sites aren't searched again in the reversed state, so it can differ in energy. Uniform reversal is a climbing elastic band on which the rows of anions along c are held in step, as is the ions' net shift along a and b. The atoms are otherwise free. A barrier is its top over the starting state. That top wasn't tested for a second unstable direction, so a lower way may lie beside it. The polarisation is half the charge that a reversal moves along c, by Berry phases. Those phases, and the images' and the reversed state's energies, are at (¼, ¼, ¼). The steepest slope is the field along c at which the band's own path would run downhill throughout. Nothing is relaxed in a field, so it only estimates the intrinsic coercive field. Real films switch by nuclei and moving walls, at lower fields. The free path holds no atoms, and its barrier depends on the cell's size. It was searched with PET-MAD, on which its way between the saddles rests. The other methods have only the saddle that is highest in the main one.", "known_errors": ["The checks against measurements give mean differences, for r²SCAN+rVV10 unless another method is named. Our marks were set beforehand. A value's is in brackets, and changes between compositions or stresses have to be within 50% of their size, with 80% going the right way.", "The polarisation by the tetragonal route, against spontaneous ones inferred from Y-doped HfO2 films: 12% off on 3 values (mark 20%). This met our marks.", "That polarisation, against √3 times the remanent one of (111) HfO2 films with Ce, Y or Zr: 2.1 times as large on 5 values (mark 20%); the changes are 46% off; 2 of 2 go the right way. This missed our marks. A remanent value counts only the part of a film that is polar and switches.", "The steepest slope of a uniform reversal's energy against its polarisation, on the route where it's least, against the coercive fields along c of (111) HfO2 films with Ce, Y or Zr: 7.7 times as large on 5 values (mark 50%). This missed our marks. Films switch by nuclei and moving walls.", "Barriers have no measured values. Other dopants weren't checked, nor the effects of vacancies or strain.", "VASP's r²SCAN+rVV10 differs by 4% on 22 barriers (of 74 meV per formula unit on average).", "In undoped crystals, on 24 barriers (of 106 meV per formula unit on average), the differences from the RPA are 5% for r²SCAN+rVV10, 7% for r²SCAN, 5% for PBEsol, 9% for LDA and 12% for HSE06.", "The free path is searched twice, the second time harder, and the lower sound one is kept. ", "Our DFT code warns that the Berry phases' mesh is coarse, but 2×2×4 k-points changed 15 polarisations by 0.3% at most.", "Another quasi-random arrangement of the dopants changed 48 uniform barriers by 11% on average, and 37 meV per formula unit at most."], "starting_state": {"r²SCAN+rVV10": {"a_b_c_A": [5.262, 5.055, 5.091], "volume_per_cation_site_A3": 33.86, "by_element": {"Y": {"coordination": 6.4, "bond_A": 2.257, "bader_charge_e": 2.24}, "Hf": {"coordination": 6.7, "bond_A": 2.131, "bader_charge_e": 2.73}, "Zr": {"coordination": 6.6, "bond_A": 2.142, "bader_charge_e": 2.69}, "O": {"coordination": 3.4, "bond_A": 2.14, "bader_charge_e": -1.36}}, "mean_anion_shifts_from_fluorite_A": {"tetragonal_along_a": 0.344, "polar_along_c": 0.272, "antipolar_along_c": 0.269}}, "gap_eV": {"r²SCAN+rVV10": 3.79, "HSE06": 4.9}}, "uniform_reversal": {"by the tetragonal structure": {"motion": "The threefold oxygens go back through their fluorite sites, and the same layers end polar.", "barrier_meV_per_formula_unit": {"r²SCAN+rVV10": 46.5, "r²SCAN": 47.6, "PBEsol": 43.9, "LDA": 39.4, "HSE06": 44.7}, "polarisation_uC_per_cm2": {"r²SCAN+rVV10": 48.8, "r²SCAN": 47.1, "PBEsol": 49.4, "LDA": 51.2}, "steepest_slope_as_a_field_there_and_back_MV_per_cm": {"r²SCAN+rVV10": [10.6, 8.5], "r²SCAN": [11.3, 8.4], "PBEsol": [10.2, 8.3], "LDA": [9.5, 8.0]}, "reversed_state's_energy_meV_per_formula_unit": {"r²SCAN+rVV10": 16.5, "r²SCAN": 16.3, "PBEsol": 14.9, "LDA": 14.9}, "r²SCAN+rVV10": {"tetragonal_minimum": "yes", "anions'_mean_travel_against_the_cations_A": 0.534, "effective_charge_of_an_anion_over_that_travel_e": -1.96, "images": {"charge_switched_uC_per_cm2": [0.0, 6.1, 12.2, 19.0, 27.0, 35.0, 44.3, 57.9, 71.3, 77.5, 84.3, 91.1, 97.6], "energy_meV_per_formula_unit": [0.0, 5.8, 19.0, 32.1, 37.8, 34.1, 29.3, 37.5, 46.3, 43.7, 34.4, 22.4, 16.5], "largest_force_left_eV_per_A": 0.05}}, "top": {"r²SCAN+rVV10": {"a_b_c_A": [5.218, 5.088, 5.094], "volume_per_cation_site_A3": 33.81, "by_element": {"Y": {"coordination": 6.9, "bond_A": 2.271, "bader_charge_e": 2.25}, "Hf": {"coordination": 6.4, "bond_A": 2.125, "bader_charge_e": 2.73}, "Zr": {"coordination": 6.5, "bond_A": 2.143, "bader_charge_e": 2.69}, "O": {"coordination": 3.3, "bond_A": 2.141, "bader_charge_e": -1.36}}, "mean_anion_shifts_from_fluorite_A": {"tetragonal_along_a": 0.28, "polar_along_c": -0.111, "antipolar_along_c": -0.089}}, "gap_eV": {"r²SCAN+rVV10": 4.19, "HSE06": 5.31}}}, "with the layers changing roles": {"motion": "The spacer layers turn polar as the polar ones turn into spacers. Halfway is the Pbcn structure, or the tetragonal one where the antipolar shift vanishes.", "barrier_meV_per_formula_unit": {"r²SCAN+rVV10": 48.5, "r²SCAN": 48.1, "PBEsol": 46.1, "LDA": 42.6, "HSE06": 46.0}, "polarisation_uC_per_cm2": {"r²SCAN+rVV10": 48.5, "r²SCAN": 46.6, "PBEsol": 49.0, "LDA": 51.0}, "steepest_slope_as_a_field_there_and_back_MV_per_cm": {"r²SCAN+rVV10": [10.5, 8.9], "r²SCAN": [10.7, 8.5], "PBEsol": [10.5, 8.4], "LDA": [9.9, 8.2]}, "reversed_state's_energy_meV_per_formula_unit": {"r²SCAN+rVV10": 16.9, "r²SCAN": 16.0, "PBEsol": 16.9, "LDA": 18.2}, "antipolar_shift_near_halfway_A": {"r²SCAN+rVV10": 0.02, "r²SCAN": 0.01, "PBEsol": 0.01, "LDA": 0.01}, "r²SCAN+rVV10": {"anions'_mean_travel_against_the_cations_A": 0.531, "effective_charge_of_an_anion_over_that_travel_e": -1.96, "images": {"charge_switched_uC_per_cm2": [0.0, 5.4, 10.9, 16.8, 23.1, 30.1, 37.9, 47.2, 59.1, 70.2, 73.4, 80.1, 86.0, 91.6, 97.0], "energy_meV_per_formula_unit": [0.0, 4.4, 15.1, 27.9, 37.7, 41.1, 38.3, 35.4, 42.0, 48.4, 47.8, 41.4, 31.1, 21.3, 16.9], "largest_force_left_eV_per_A": 0.06}}, "top": {"r²SCAN+rVV10": {"a_b_c_A": [5.224, 5.09, 5.092], "volume_per_cation_site_A3": 33.85, "by_element": {"Y": {"coordination": 6.8, "bond_A": 2.272, "bader_charge_e": 2.24}, "Hf": {"coordination": 6.3, "bond_A": 2.124, "bader_charge_e": 2.73}, "Zr": {"coordination": 6.4, "bond_A": 2.141, "bader_charge_e": 2.69}, "O": {"coordination": 3.3, "bond_A": 2.139, "bader_charge_e": -1.36}}, "mean_anion_shifts_from_fluorite_A": {"tetragonal_along_a": 0.283, "polar_along_c": -0.104, "antipolar_along_c": 0.1}}, "gap_eV": {"r²SCAN+rVV10": 4.1, "HSE06": 5.21}}}, "across the cation planes": {"motion": "The threefold oxygens go on through a plane of cations, by the Pbcm structure. That moves charge the opposite way to the other two routes.", "barrier_meV_per_formula_unit": {"r²SCAN+rVV10": 146.7, "r²SCAN": 158.2, "PBEsol": 148.8, "LDA": 146.3, "HSE06": 176.8}, "polarisation_uC_per_cm2": {"r²SCAN+rVV10": 66.4, "r²SCAN": 67.7, "PBEsol": 66.4, "LDA": 66.4}, "steepest_slope_as_a_field_there_and_back_MV_per_cm": {"r²SCAN+rVV10": [17.2], "r²SCAN": [17.8, 17.0], "PBEsol": [17.6, 16.6], "LDA": [18.1, 16.7]}, "reversed_state's_energy_meV_per_formula_unit": {"r²SCAN+rVV10": 3.6, "r²SCAN": 3.7, "PBEsol": 3.3, "LDA": 3.1}, "r²SCAN+rVV10": {"anions'_mean_travel_against_the_cations_A": 0.706, "effective_charge_of_an_anion_over_that_travel_e": -2.02, "images": {"charge_switched_uC_per_cm2": [0.0, 7.6, 17.8, 31.0, 47.8, 66.6, 84.7, 100.8, 114.5, 125.1, 132.9], "energy_meV_per_formula_unit": [0.0, 8.4, 40.6, 86.0, 128.4, 146.7, 129.7, 86.8, 40.7, 12.0, 3.6], "largest_force_left_eV_per_A": 0.07}}, "top": {"r²SCAN+rVV10": {"a_b_c_A": [5.295, 5.002, 5.003], "volume_per_cation_site_A3": 33.13, "by_element": {"Y": {"coordination": 6.2, "bond_A": 2.27, "bader_charge_e": 2.24}, "Hf": {"coordination": 6.2, "bond_A": 2.112, "bader_charge_e": 2.71}, "Zr": {"coordination": 6.1, "bond_A": 2.126, "bader_charge_e": 2.67}, "O": {"coordination": 3.1, "bond_A": 2.113, "bader_charge_e": -1.35}}, "mean_anion_shifts_from_fluorite_A": {"tetragonal_along_a": 0.355, "polar_along_c": 0.616, "antipolar_along_c": 0.617}}, "gap_eV": {"r²SCAN+rVV10": 3.83, "HSE06": 4.86}}}}, "easiest_uniform_route": {"r²SCAN+rVV10": "by the tetragonal structure or with the layers changing roles (within 2 meV)", "r²SCAN": "by the tetragonal structure or with the layers changing roles (within 2 meV)", "PBEsol": "by the tetragonal structure", "LDA": "by the tetragonal structure", "HSE06": "by the tetragonal structure or with the layers changing roles (within 2 meV)"}, "lowest_free_path_found": {"search": "PET-MAD relaxed 14 paths, towards 3 reversed states. The one that was kept, by its r²SCAN+rVV10 top, began as the route by the tetragonal structure, taken as a moving front. It has 2 high summits in PET-MAD, of which r²SCAN+rVV10 refined 1.", "barrier_meV_per_formula_unit": {"r²SCAN+rVV10": 40.9, "r²SCAN": 41.2, "PBEsol": 38.3, "LDA": 33.9, "HSE06": 39.0}, "r²SCAN+rVV10": {"barrier_eV_per_cell": 1.31, "barrier_over_the_lowest_uniform_one": 0.88, "rows_of_oxygen_at_the_top": {"under a fifth of the way": 0, "on their way": 7, "over four fifths of the way": 1}}, "top": {"r²SCAN+rVV10": {"a_b_c_A": [5.218, 5.086, 5.096], "volume_per_cation_site_A3": 33.81, "by_element": {"Y": {"coordination": 6.9, "bond_A": 2.275, "bader_charge_e": 2.25}, "Hf": {"coordination": 6.4, "bond_A": 2.127, "bader_charge_e": 2.73}, "Zr": {"coordination": 6.5, "bond_A": 2.142, "bader_charge_e": 2.69}, "O": {"coordination": 3.3, "bond_A": 2.142, "bader_charge_e": -1.36}}, "mean_anion_shifts_from_fluorite_A": {"tetragonal_along_a": 0.282, "polar_along_c": -0.12, "antipolar_along_c": -0.097}}, "gap_eV": {"r²SCAN+rVV10": 4.21, "HSE06": 5.34}}}, "changes": {"from": "Hf0.5Zr0.5O2, stress-free", "the barrier to uniform reversal by the tetragonal structure, in meV per formula unit": {"r²SCAN+rVV10": -15.7, "r²SCAN": -13.5, "PBEsol": -15.3, "LDA": -17.5, "HSE06": -14.7, "methods_agree_on_the_sign": "yes"}, "the barrier to uniform reversal with the layers changing roles, in meV per formula unit": "Not compared, as the two cases' bands pass by different structures halfway.", "the barrier to uniform reversal across the cation planes, in meV per formula unit": {"r²SCAN+rVV10": -1.5, "r²SCAN": -3.6, "PBEsol": -3.6, "LDA": -2.0, "HSE06": -4.7, "methods_agree_on_the_sign": "too close to tell"}, "the barrier on the lowest free path found, in meV per formula unit": {"methods_agree_on_the_sign": "yes", "note": "The two paths lead to different reversed states, by different routes, which the methods can rank differently."}, "the polarisation that reverses by the tetragonal structure, in μC/cm²": {"r²SCAN+rVV10": -5.0, "r²SCAN": -4.9, "PBEsol": -5.1, "LDA": -5.5, "methods_agree_on_the_sign": "yes"}, "the polarisation that reverses across the cation planes, in μC/cm²": {"r²SCAN+rVV10": -0.9, "r²SCAN": -0.8, "PBEsol": -0.6, "LDA": -0.3, "methods_agree_on_the_sign": "too close to tell"}}, "r²SCAN+rVV10_structure_at_the_top_by_the_tetragonal_structure": {"cell_A": [[10.436, 0.0, 0.0], [0.0, 10.176, 0.0], [0.0, 0.0, 10.189]], "fractional_positions": {"Y": "0.9912 0.0046 0.0234; 0.2514 0.5068 0.2785", "Hf": "0.9919 0.0060 0.5271; 0.0017 0.2551 0.7751; 0.9922 0.5022 0.5250; 0.0125 0.7499 0.2744; 0.2416 0.2449 0.5279; 0.2399 0.7405 0.5266; 0.5120 0.2406 0.2839; 0.4987 0.2507 0.7773; 0.5133 0.5113 0.0143; 0.4956 0.5023 0.5237; 0.5098 0.7406 0.2761; 0.7566 0.0082 0.7748; 0.7367 0.2466 0.0322; 0.7426 0.2442 0.5324; 0.7404 0.7574 0.0228", "Zr": "0.0133 0.2472 0.2754; 0.9938 0.5094 0.0290; 0.0039 0.7473 0.7766; 0.2535 0.0015 0.2732; 0.2529 0.9990 0.7694; 0.2366 0.2365 0.0096; 0.2551 0.5047 0.7776; 0.2434 0.7523 0.0226; 0.4945 0.0025 0.0214; 0.4898 0.0024 0.5232; 0.5012 0.7520 0.7678; 0.7627 0.0064 0.2802; 0.7598 0.5035 0.2771; 0.7581 0.5071 0.7761; 0.7449 0.7473 0.5236", "O": "0.1437 0.1242 0.1472; 0.1050 0.1096 0.3934; 0.1431 0.1119 0.6406; 0.1094 0.1276 0.8892; 0.1122 0.3718 0.1322; 0.1574 0.3533 0.3894; 0.0873 0.3593 0.6290; 0.1554 0.3658 0.8772; 0.1418 0.6271 0.1394; 0.1045 0.6191 0.4004; 0.1442 0.6108 0.6458; 0.1061 0.6191 0.8937; 0.0996 0.8668 0.1422; 0.1707 0.8573 0.3817; 0.0866 0.8594 0.6285; 0.1527 0.8658 0.8817; 0.3906 0.1595 0.1440; 0.3565 0.1338 0.4013; 0.3940 0.1291 0.6522; 0.3534 0.1222 0.8947; 0.4150 0.3876 0.3748; 0.3427 0.3803 0.6376; 0.3996 0.3754 0.9106; 0.4012 0.6166 0.1464; 0.3654 0.6444 0.4053; 0.3945 0.6256 0.6504; 0.3588 0.6279 0.8991; 0.3377 0.9011 0.1174; 0.4211 0.8987 0.3623; 0.3399 0.8822 0.6242; 0.4032 0.8838 0.8751; 0.6392 0.1137 0.1522; 0.6117 0.1127 0.4045; 0.6405 0.1220 0.6547; 0.5995 0.1362 0.9045; 0.5774 0.3654 0.1394; 0.6658 0.3571 0.3860; 0.5895 0.3659 0.6403; 0.6539 0.3832 0.8966; 0.6521 0.6173 0.1408; 0.6077 0.6087 0.3928; 0.6445 0.6170 0.6420; 0.6088 0.6334 0.8909; 0.5796 0.8532 0.1240; 0.6654 0.8532 0.3723; 0.5890 0.8637 0.6284; 0.6496 0.8844 0.8887; 0.8840 0.1459 0.1525; 0.8587 0.1367 0.4039; 0.8946 0.1361 0.6487; 0.8467 0.1449 0.8934; 0.8390 0.3946 0.1229; 0.9159 0.3943 0.3728; 0.8394 0.3898 0.6284; 0.9117 0.3974 0.8752; 0.8979 0.6366 0.1534; 0.8567 0.6327 0.4019; 0.8948 0.6339 0.6495; 0.8544 0.6359 0.9033; 0.8334 0.8900 0.1305; 0.9182 0.8931 0.3746; 0.8327 0.8992 0.6182; 0.8968 0.8860 0.8665"}}, "run_times": ["tighter r²SCAN+rVV10 relaxations of the phases in our DFT code, 12 runs (95 atoms): 61 to 210 s each on 8 vCPUs (AMD EPYC, Intel Xeon).", "one route's r²SCAN+rVV10 relaxations and elastic bands in our DFT code, with starts and steps from PET-MAD, 3 runs (95 atoms): 851 to 3,532 s each on 4 vCPUs (AMD EPYC).", "one route's r²SCAN+rVV10 relaxations and elastic bands in our DFT code, with starts and steps from PET-MAD (95 atoms): 1,251 s on 8 vCPUs (AMD EPYC).", "a search for paths with PET-MAD, and its r²SCAN+rVV10 saddles in our DFT code, 2 runs (95 atoms): 955 to 1,648 s each on 16 vCPUs (AMD EPYC).", "r²SCAN+rVV10 single points in our DFT code, with a search for lower electronic states and Bader charges (95 atoms): 976 s on 16 vCPUs (AMD EPYC).", "the phases, bands and saddle relaxed again in r²SCAN, in our DFT code, with steps from PET-MAD (95 atoms): 2,177 s on 8 vCPUs (AMD EPYC).", "tighter r²SCAN relaxations of the phases in our DFT code (95 atoms): 289 s on 8 vCPUs (AMD EPYC).", "r²SCAN single points in our DFT code, with a search for lower electronic states (95 atoms): 500 s on 16 vCPUs (AMD EPYC).", "the phases, bands and saddle relaxed again in PBEsol, in our DFT code, with steps from PET-MAD (95 atoms): 1,157 s on 8 vCPUs (AMD EPYC).", "tighter PBEsol relaxations of the phases in our DFT code (95 atoms): 223 s on 8 vCPUs (AMD EPYC).", "PBEsol single points in our DFT code, with a search for lower electronic states (95 atoms): 104 s on 16 vCPUs (AMD EPYC).", "the phases, bands and saddle relaxed again in LDA, in our DFT code, with steps from PET-MAD (95 atoms): 1,498 s on 8 vCPUs (AMD EPYC).", "tighter LDA relaxations of the phases in our DFT code (95 atoms): 148 s on 8 vCPUs (AMD EPYC).", "LDA single points in our DFT code, with a search for lower electronic states (95 atoms): 129 s on 16 vCPUs (AMD EPYC).", "HSE06 single points in our DFT code, with a search for lower electronic states (95 atoms): 65 s on one H200.", "r²SCAN+rVV10 single points in our DFT code, with a search for lower electronic states and Berry phases (95 atoms): 1,441 s on 16 vCPUs (AMD EPYC).", "r²SCAN single points in our DFT code, with a search for lower electronic states and Berry phases (95 atoms): 1,417 s on 16 vCPUs (Intel Xeon).", "PBEsol single points in our DFT code, with a search for lower electronic states and Berry phases (95 atoms): 357 s on 16 vCPUs (AMD EPYC).", "LDA single points in our DFT code, with a search for lower electronic states and Berry phases (95 atoms): 308 s on 16 vCPUs (AMD EPYC).", "r²SCAN+rVV10 single points in our DFT code, with a search for lower electronic states (95 atoms): 208 s on 16 vCPUs (Intel Xeon).", "r²SCAN+rVV10 single points in our DFT code, with a search for lower electronic states (95 atoms): 148 s on 8 vCPUs (AMD EPYC)."]}